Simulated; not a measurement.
{"formula": "AgTaS3", "space_group": "Cmcm", "property": "point defect", "of": {"defect": "Ta vacancy"}, "method": {"name": "r²SCAN supercell at one k-point, searched from several starting structures in PBEsol, corrected for its size, and set against HSE06's band edges", "program": "VASP 6.6.1, with our DFT code for the band edges and the permittivity, and pydefect 0.10.1 for the correction", "known_error": "This sort of defect wasn't checked systematically, but donors' levels deeper than 0.1 eV were 0.4 eV from measured ones on average, and anion vacancies' 0.6 eV; formation energies were 0.5 eV off for Schottky and Frenkel pairs, nearly all in halides, and a like calculation of neutral oxygen vacancies was 0.8 eV off; those tests had no host whose gap r²SCAN closes."}, "notes": ["Charges from +1 to −5 were calculated, in a supercell of 50 atoms whose images lie 10.3 Å apart. There, at one mean-value k-point, away from Γ, VASP relaxed 40 defect structures with PBEsol, and then, with r²SCAN, the best at each charge that the defect held. A relaxation stops, often at its first step in the second functional, once it is predicted to gain under 4 meV more in the first or 8 meV in the second, and that gain is counted. One that runs out of steps may have up to 50 meV left. The size correction (after Kumagai and Oba) uses a static permittivity of 12 to 20 by axis, from our DFT code's perturbation theory with r²SCAN. That functional gives this crystal next to no gap, so the permittivity is a rough one, from a coarse k-mesh that avoids the points of high symmetry, and with the response to a field in HSE06.", "The values leave out spin–orbit coupling.", "The remaining notes are on the crystal's structure and ground state.", "A real form can lie above another if it is made at high pressure or temperature. DFT can also misrank two forms, as r²SCAN puts rutile above anatase, and hcp Co above bcc.", "r²SCAN puts Cu's and Ag's filled d levels too high, so such a compound's gap is typically 0.6 to 1.1 eV too narrow, and can close."], "caution": "Some of these results are doubtful; see the notes after them.", "values": {"host_band_gap_eV": 0.39, "stable_charges": [1, -1], "further_charges_may_be_stable": true, "transition_levels": [{"charges": "+1/-1", "above_valence_band_eV": 0.11, "below_conduction_band_eV": 0.28}], "formation_energy_with_fermi_level_at_valence_band_top_eV": {"+1": 2.61, "-1": 2.84, "-2": 3.96, "-3": 4.41}, "formation_energy_with_fermi_level_in_mid_gap_eV": 2.65, "growth_for_these_energies": {"favours_the_defect": "most", "chemical_potentials_from_elements_at_0_K_eV": {"Ta": -3.23}, "in_equilibrium_with": ["solid TaS₃", "solid AgTa₄S₈ (structure by analogy)", "solid Ag₃TaS₄ (structure by analogy)"]}}, "structure": {"cell": {"a": 3.387, "b": 14.139, "c": 7.781}, "sites": [["Ag", "4a", 0, 0, 0], ["Ta", "4c", 0, 0.2627, 0.25], ["S", "4c", 0, 0.8962, 0.25], ["S", "8f", 0, 0.3266, 0.5707]], "relaxed_in": "r²SCAN", "starting_structure": "a measured one from the Crystallography Open Database"}, "ground_state": {"method": "r²SCAN", "program": "our DFT code", "energy_above_hull_meV_per_atom": 11, "magnetic_order": "none"}, "notes_on_the_results": {"notes": ["Aligned by the mean electrostatic potential, HSE06's valence-band top lies 0.32 eV below r²SCAN's, and its conduction-band bottom 0.07 eV above r²SCAN's, whose gap is 0.00 eV with the supercell's settings. Since its bands meet or nearly do, r²SCAN's edges needn't be the same states as HSE06's, so whatever rests on them is rough. Unless it is said below, a deep level stays put while those edges move, so its depth changes by that edge's shift.", "The level (+1/−1) takes more than one electron at once, but there the charge 0 lies 0.09 eV higher by a hydrogen-like estimate, so near that a negative U isn't shown.", "At a charge of −1, its 8 nearest S (at first 2.53 to 2.65 Å away) move by up to 0.4 Å outwards and 0.4 Å inwards. At a charge of +1, one S atom nearby moves 3.1 Å, into the empty site, and then has 5 S at 2.22 to 2.46 Å.", "At a charge of −3 it or the atoms near it can rearrange, but the best such structure that was found misses being stable by 0.79 eV where it comes nearest: its 8 nearest S (at first 2.53 to 2.65 Å away) move by up to 0.4 Å outwards and 0.5 Å inwards.", "At a charge of +1, −1 and −3 at least one starting structure didn't settle, or rearranged the whole cell, and is left out. At a charge of −3 or above, the vacancy's holes can bond the anions around it in many ways. So further starting structures brought those anions together, or moved one towards the empty site. The most promising new structures, if any, were also relaxed in r²SCAN, and count where it finds them clearly lower. A still lower one isn't ruled out.", "With the Fermi level at the valence-band top, the formation energy is 6.66 eV at a charge of −5. By these runs that charge is never stable, and in a larger cell the defect may not keep it.", "At a charge of −2, where it isn't stable, the last carriers may be the band's own, which only so small a cell holds near the defect. The size correction reaches 1.6 eV, so the energy at a charge of −3 is less sure. The level (+1/−1) lies inside r²SCAN's own valence band, and would leave the gap if it moved with that edge to HSE06's. The level (+1/−1) lies so near the valence-band top that the charge +1 may not be stable. At a charge of +1 it has in effect become S on Ta's site beside a vacancy of S. No barrier to that change was calculated, so a plain vacancy may persist, with other levels. Only the nearest neighbours are listed, so longer bonds may be left out.", "The remaining notes are on the crystal's structure and ground state.", "The crystal lies 11 meV per atom above another structure of this formula, one from our own calculations in space group P-1."]}, "run_times": {"this_property": ["Our DFT code, r²SCAN single point (10 atoms, 60 k-points): 10 s on 4 vCPUs (Intel Xeon).", "Our DFT code, HSE06 single point with band energies, 2 runs (10 atoms, 80 k-points): 31 s (bands at 1 k-point) and 58 s (bands at 6 k-points) on 16 vCPUs (AMD EPYC).", "Our DFT code, HSE06 single point (10 atoms, 80 k-points): 23 s on 16 vCPUs (AMD EPYC).", "Our DFT code, r²SCAN single point with band energies (10 atoms, 108 k-points, bands at 4 k-points): 14 s on 4 vCPUs (Intel Xeon).", "Our DFT code, r²SCAN DFPT permittivity and Born charges with their ground state, stopped by an error (10 atoms, 60 k-points): 3.4 min on 16 vCPUs (Intel Xeon).", "Our DFT code, HSE06 DFPT permittivity and Born charges with their ground state (10 atoms, 60 k-points): 7.6 min on 32 vCPUs (AMD EPYC).", "Our DFT code, r²SCAN DFPT Γ-point phonons with their ground state (10 atoms, 60 k-points): 8.9 min on 16 vCPUs (Intel Xeon).", "pydefect, finite-size charge corrections, 48 runs: 2 to 3 s each on 4 vCPUs, summing to 99 s.", "Its runs, timed or not, include those on the perfect crystal, and any on an element, but not those behind its hull of competing phases."]}}